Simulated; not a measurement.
{"material": "amorphous SiO₂/largely crystalline HfO₂ with an oxide layer of Mo", "family": "dipole layers between amorphous silica and largely crystalline hafnia", "design": {"dopant": "Mo", "codopant": null, "share": 50}, "added_cations_1e14_per_cm2": {"Mo": 7.26}, "method": "Learned potentials made this structure. NEP89 quenched the two films, and PET-MAD relaxed them, and then, with every mass set to 25 u, melted the middle of the stack at 5000 K, held it at 3200 K for 4.5 ps, cooled it to 1400 K in 9 ps and then to 100 K, and relaxed it. r²SCAN at 500 eV (PAW, Γ point, dipole correction) then relaxed it for up to 12 steps, towards 0.12 eV/Å. Atoms tagged 0 stayed where the potentials put them, and those tagged 2 moved as one body. The undoped stacks' and crystalline oxides' values were calculated beforehand in the DFT code, with the same PAW files. A threshold shift is the vacuum step of a blank, which is the same stack with a layer of HfO₂, less this stack's.", "check_against_measurements": "This method missed its check: for six elements, differences between mean shifts were 0.32 V off, where 0.25 was allowed and predicting no change gives 0.44. That supports a large change's direction, and not its size. The other quantities are unchecked. No measured shift was compared for Mo.", "limits": "There is no silicon channel, gate metal or fixed charge, and the layer was put at the interface by hand. The potentials have no explicit long-range electrostatics. PET-MAD's energies favour large dipoles more than r²SCAN's do, so it probably exaggerates differences between layers. The slab's free faces can set its gap. The melt's height is fixed by an assumed volume for each oxide, which the added thickness mostly repeats.", "note": "This is one small glass. Its step scatters from glass to glass by 0.6 to 1.2 V, depending on the layer, so only the mean of many is a prediction. A state's shares are as the DFT code divides it among the atoms, and another division would give other shares.", "zero_of_the_shifts": "The blank only adds HfO₂ to HfO₂, which should shift nothing, yet its vacuum step lies 0.26 ± 0.05 V from that of the stack with no layer, for an unknown cause. So the zero of these shifts is unsure by about that much, and those from the blank were mostly more negative than the measured ones. This layer's mean shift is negative from the blank and positive from the stack with no layer, so the calculation doesn't show which way it moves a threshold.", "threshold_shift_of_all_cells_V": {"mean": -0.252, "standard_error": 0.083, "cells": 124, "mean_from_the_stack_with_no_layer": 0.008}, "r2SCAN": {"vacuum_step_hafnia_less_silica_eV": -1.871, "slab_gap_eV": 2.472, "highest_filled_state_shares": {"Si": 0.02, "O": 0.96, "Hf": 0.01, "Mo": 0.01}, "lowest_empty_state_shares": {"Si": 0.0, "O": 0.36, "Hf": 0.04, "Mo": 0.6}, "threshold_shift_V": -0.041, "largest_force_left_eV_per_angstrom": 0.109, "dopants": {"Mo": {"effective_coordination_number": 4.06, "oxygen_bond_angstrom": 1.8, "share_of_its_oxygens_on_Si": 0.09, "share_of_its_oxygens_on_Hf": 0.56}}, "Si_O_Si_bridges": 46, "oxygens_on_one_Si": 4, "O_O_bonds": 0}, "structure_from_the_learned_potentials": {"cell_angstrom": [10.5, 10.5, 31.0], "elements": "Si Si O O O O Si Si O Si Si Si O O Si O O O O O Si Si Si O Si Si O O Si Si O Si O O O O O Si Si O O O O O O O O O O O Si O Si O O O Si O O O Si O O O O O O O O Si Si O O O O O O O O Hf Hf O Hf Hf O O Hf O O Hf Hf O O O Hf O O O O O O O Hf O O Hf Hf Hf Hf O O Hf Hf O O O Hf Hf O O O O O O Hf O O Hf Hf O O O O Hf O O Hf O O O Hf O Hf O Mo O O O O O O Mo O Mo O Mo Mo O O O O O Mo O O O O O Mo O O O O Mo O O", "tags": "01010001011101111101010101100000111011110001101110110101101000011001101012222211222222211221121212121111111222211221222111212212121221111122111111111111111111111111111111111111", "positions_angstrom": [[0.085, 1.847, 6.373], [1.066, 8.172, 9.419], [5.733, 1.923, 9.035], [1.029, 2.004, 11.862], [9.48, 2.924, 5.742], [9.494, 8.159, 6.313], [8.336, 3.964, 6.368], [0.578, 8.311, 14.02], [6.788, 7.422, 6.083], [2.531, 1.768, 12.477], [6.928, 1.823, 10.135], [2.404, 9.381, 12.029], [6.843, 3.628, 5.794], [3.556, 5.722, 11.098], [4.35, 7.121, 11.224], [3.461, 3.073, 12.157], [5.723, 6.649, 11.849], [10.172, 8.108, 12.681], [8.656, 5.58, 6.264], [7.759, 7.499, 13.021], [0.212, 9.227, 6.664], [0.233, 3.377, 11.467], [4.4, 2.756, 8.64], [9.483, 3.558, 12.467], [8.275, 7.118, 6.745], [8.767, 7.264, 9.847], [1.603, 7.1, 14.328], [4.267, 8.167, 5.301], [3.259, 9.254, 6.052], [3.869, 7.798, 8.42], [1.657, 8.867, 5.94], [5.261, 3.991, 6.055], [7.454, 2.106, 13.303], [8.103, 6.094, 10.774], [10.024, 8.509, 15.265], [4.216, 2.88, 5.43], [3.558, 8.23, 12.105], [7.052, 0.614, 12.794], [7.224, 6.242, 12.165], [3.455, 3.483, 9.72], [1.594, 2.156, 5.824], [10.28, 0.24, 6.177], [2.362, 7.375, 8.848], [4.7, 7.83, 9.797], [1.565, 9.492, 13.416], [8.092, 7.309, 8.365], [8.346, 1.537, 9.401], [1.505, 9.047, 10.711], [7.18, 3.207, 10.969], [3.715, 9.208, 7.622], [7.863, 3.432, 12.446], [8.505, 8.629, 10.711], [5.203, 6.975, 5.98], [7.283, 4.843, 12.975], [8.313, 3.641, 7.949], [0.254, 4.364, 19.926], [8.697, 8.629, 12.339], [0.012, 2.103, 7.974], [10.381, 7.094, 9.705], [4.516, 6.73, 7.42], [3.172, 1.799, 6.101], [5.078, 5.465, 5.355], [3.427, 1.845, 7.712], [1.413, 4.479, 11.378], [10.053, 3.503, 10.016], [3.462, 0.288, 5.544], [4.916, 3.97, 7.667], [3.081, 0.366, 11.888], [6.574, 0.687, 11.239], [9.313, 2.744, 8.842], [2.996, 4.228, 11.091], [0.502, 9.185, 8.282], [8.148, 4.306, 20.109], [4.393, 4.293, 23.886], [1.916, 2.538, 25.644], [4.725, 6.043, 25.698], [9.975, 2.536, 25.698], [1.916, 6.04, 25.644], [5.926, 2.248, 21.082], [9.472, 6.086, 20.318], [3.282, 9.54, 24.171], [7.165, 9.542, 25.642], [5.87, 7.789, 25.272], [0.619, 4.285, 25.273], [4.393, 0.791, 23.887], [1.865, 7.791, 23.685], [0.618, 7.786, 25.272], [3.673, 9.581, 15.455], [0.447, 2.433, 21.634], [0.621, 0.786, 25.273], [8.533, 9.539, 24.17], [10.265, 2.358, 18.429], [3.028, 7.736, 20.125], [9.645, 0.787, 23.886], [1.521, 3.513, 18.45], [7.115, 7.786, 23.685], [7.36, 6.911, 16.742], [1.916, 9.538, 25.644], [9.335, 9.364, 18.148], [7.167, 6.042, 25.645], [8.19, 2.571, 22.067], [3.011, 9.417, 21.918], [6.81, 4.282, 21.63], [2.527, 1.744, 14.112], [2.957, 2.664, 22.085], [1.595, 7.757, 21.603], [1.63, 4.332, 21.599], [3.282, 6.042, 24.171], [5.868, 0.789, 25.273], [4.724, 9.539, 25.697], [7.163, 2.538, 25.642], [2.449, 6.26, 15.888], [9.616, 9.359, 20.336], [9.976, 6.037, 25.695], [1.865, 4.289, 23.688], [5.65, 1.412, 16.851], [8.532, 2.536, 24.172], [8.533, 6.037, 24.17], [4.722, 2.543, 25.699], [8.319, 9.492, 22.031], [0.561, 9.645, 21.755], [5.622, 5.562, 18.793], [9.643, 4.285, 23.887], [4.274, 6.699, 16.6], [3.282, 2.542, 24.17], [7.115, 0.788, 23.686], [1.054, 7.297, 17.013], [5.868, 4.29, 25.274], [1.831, 0.843, 21.433], [7.113, 4.291, 23.688], [5.775, 6.163, 21.758], [1.865, 0.792, 23.686], [9.644, 7.788, 23.883], [6.891, 7.841, 21.584], [0.268, 7.702, 20.083], [2.979, 6.009, 22.022], [9.428, 2.727, 20.355], [2.822, 4.529, 19.814], [4.394, 7.791, 23.884], [9.975, 9.537, 25.697], [7.091, 0.695, 21.503], [0.439, 5.979, 21.853], [4.331, 6.087, 20.325], [5.771, 9.632, 21.66], [6.744, 0.352, 17.541], [0.639, 0.296, 16.508], [9.411, 6.276, 18.248], [1.681, 4.774, 16.974], [5.456, 7.916, 19.988], [2.902, 4.543, 14.782], [8.238, 7.776, 20.14], [5.261, 9.29, 14.985], [8.311, 10.096, 12.906], [5.924, 5.941, 17.036], [5.836, 0.05, 13.719], [4.147, 2.631, 20.228], [4.235, 9.325, 20.271], [6.108, 4.484, 16.217], [0.378, 3.191, 15.089], [2.359, 2.323, 16.943], [3.928, 0.744, 20.774], [6.418, 9.355, 16.501], [2.033, 3.049, 15.334], [0.669, 0.119, 19.43], [2.3, 2.094, 19.73], [8.238, 6.01, 22.038], [6.407, 0.118, 19.283], [9.757, 5.801, 15.612], [10.188, 0.462, 17.865], [4.657, 2.807, 18.647], [4.855, 4.21, 21.017], [3.859, 9.791, 18.701], [5.309, 7.726, 14.372], [9.789, 7.086, 16.677], [8.37, 1.074, 17.21], [8.711, 0.822, 20.192]]}, "structure_after_r2SCAN": {"cell_angstrom": [10.5, 10.5, 31.0], "elements": "Si Si O O O O Si Si O Si Si Si O O Si O O O O O Si Si Si O Si Si O O Si Si O Si O O O O O Si Si O O O O O O O O O O O Si O Si O O O Si O O O Si O O O O O O O O Si Si O O O O O O O O Hf Hf O Hf Hf O O Hf O O Hf Hf O O O Hf O O O O O O O Hf O O Hf Hf Hf Hf O O Hf Hf O O O Hf Hf O O O O O O Hf O O Hf Hf O O O O Hf O O Hf O O O Hf O Hf O Mo O O O O O O Mo O Mo O Mo Mo O O O O O Mo O O O O O Mo O O O O Mo O O", "tags": "01010001011101111101010101100000111011110001101110110101101000011001101012222211222222211221121212121111111222211221222111212212121221111122111111111111111111111111111111111111", "positions_angstrom": [[0.085, 1.847, 6.373], [1.072, 8.184, 9.423], [5.733, 1.923, 9.035], [1.019, 2.132, 11.977], [9.48, 2.924, 5.742], [9.494, 8.159, 6.313], [8.336, 3.964, 6.368], [0.704, 8.319, 14.052], [6.788, 7.422, 6.083], [2.541, 1.845, 12.508], [6.94, 1.837, 10.126], [2.419, 9.442, 12.015], [6.843, 3.628, 5.794], [3.668, 5.751, 11.123], [4.394, 7.191, 11.231], [3.467, 3.144, 12.176], [5.774, 6.835, 11.914], [10.266, 8.135, 12.732], [8.656, 5.58, 6.264], [7.905, 7.436, 13.058], [0.212, 9.227, 6.664], [0.262, 3.49, 11.462], [4.4, 2.756, 8.64], [9.518, 3.792, 12.442], [8.275, 7.118, 6.745], [8.774, 7.271, 9.844], [1.769, 7.14, 14.356], [4.267, 8.167, 5.301], [3.259, 9.254, 6.052], [3.869, 7.798, 8.42], [1.657, 8.867, 5.94], [5.261, 3.991, 6.055], [7.658, 2.147, 13.248], [8.079, 6.106, 10.756], [10.183, 8.472, 15.335], [4.216, 2.88, 5.43], [3.577, 8.299, 12.085], [7.158, 0.672, 12.794], [7.239, 6.276, 12.164], [3.484, 3.5, 9.73], [1.594, 2.156, 5.824], [10.28, 0.24, 6.177], [2.362, 7.375, 8.848], [4.718, 7.857, 9.783], [1.639, 9.534, 13.443], [8.092, 7.309, 8.365], [8.351, 1.532, 9.392], [1.506, 9.077, 10.712], [7.218, 3.231, 10.937], [3.715, 9.208, 7.622], [7.916, 3.508, 12.397], [8.553, 8.622, 10.75], [5.203, 6.975, 5.98], [7.21, 4.856, 12.937], [8.313, 3.641, 7.949], [0.77, 4.418, 20.054], [8.778, 8.612, 12.373], [0.012, 2.103, 7.974], [10.391, 7.098, 9.716], [4.516, 6.73, 7.42], [3.172, 1.799, 6.101], [5.078, 5.465, 5.355], [3.427, 1.845, 7.712], [1.457, 4.566, 11.308], [10.068, 3.486, 10.019], [3.462, 0.288, 5.544], [4.916, 3.97, 7.667], [3.045, 0.45, 11.86], [6.619, 0.717, 11.263], [9.313, 2.744, 8.842], [3.043, 4.283, 11.079], [0.502, 9.185, 8.282], [8.649, 4.34, 20.247], [4.897, 4.344, 24.042], [2.421, 2.589, 25.8], [5.23, 6.094, 25.854], [10.48, 2.587, 25.854], [2.421, 6.091, 25.8], [6.334, 2.251, 21.368], [9.97, 6.136, 20.432], [3.787, 9.591, 24.327], [7.67, 9.592, 25.798], [6.375, 7.84, 25.428], [1.123, 4.336, 25.429], [4.897, 0.842, 24.043], [2.37, 7.842, 23.841], [1.122, 7.838, 25.428], [3.936, 9.72, 15.657], [0.961, 2.49, 21.797], [1.126, 0.837, 25.43], [9.038, 9.59, 24.327], [10.84, 2.375, 18.598], [3.52, 7.806, 20.266], [10.15, 0.838, 24.042], [2.064, 3.574, 18.571], [7.62, 7.837, 23.841], [7.723, 7.035, 16.772], [2.421, 9.589, 25.8], [9.837, 9.435, 18.37], [7.671, 6.093, 25.801], [8.701, 2.634, 22.205], [3.522, 9.448, 22.103], [7.349, 4.343, 21.792], [2.626, 1.789, 14.144], [3.498, 2.733, 22.232], [2.1, 7.79, 21.763], [2.14, 4.376, 21.743], [3.786, 6.093, 24.327], [6.372, 0.84, 25.429], [5.229, 9.59, 25.854], [7.668, 2.589, 25.799], [2.71, 6.327, 15.888], [10.131, 9.405, 20.52], [10.48, 6.088, 25.852], [2.37, 4.34, 23.844], [6.363, 1.772, 16.934], [9.036, 2.587, 24.328], [9.037, 6.088, 24.326], [5.227, 2.594, 25.855], [8.807, 9.555, 22.194], [1.061, 9.666, 21.954], [5.914, 5.699, 18.747], [10.147, 4.336, 24.043], [4.588, 6.78, 16.506], [3.787, 2.592, 24.327], [7.62, 0.84, 23.842], [1.313, 7.338, 17.022], [6.372, 4.342, 25.43], [2.318, 0.87, 21.588], [7.617, 4.342, 23.844], [6.289, 6.212, 21.909], [2.37, 0.842, 23.842], [10.148, 7.839, 24.04], [7.389, 7.902, 21.739], [0.776, 7.746, 20.232], [3.499, 6.054, 22.169], [9.97, 2.787, 20.489], [3.34, 4.579, 19.979], [4.898, 7.842, 24.04], [10.48, 9.588, 25.854], [7.626, 0.781, 21.638], [0.949, 6.017, 21.996], [4.846, 6.147, 20.461], [6.286, 9.726, 21.719], [7.317, 0.564, 17.594], [1.222, 0.194, 16.725], [9.761, 6.326, 18.385], [2.138, 4.883, 17.148], [5.967, 7.954, 20.162], [3.039, 4.596, 14.788], [8.746, 7.838, 20.321], [5.523, 9.525, 15.128], [8.338, 10.068, 12.943], [6.241, 6.082, 17.003], [5.943, 0.28, 13.812], [4.646, 2.676, 20.403], [4.726, 9.368, 20.437], [6.458, 4.631, 16.192], [0.628, 3.19, 15.448], [2.838, 2.405, 17.028], [4.361, 0.747, 20.874], [6.773, 9.597, 16.578], [2.304, 3.074, 15.441], [1.248, 0.155, 19.653], [2.797, 2.178, 19.914], [8.75, 6.044, 22.181], [7.0, 0.409, 19.332], [10.052, 5.722, 15.749], [10.767, 0.466, 18.06], [5.098, 2.816, 18.802], [5.46, 4.282, 21.034], [4.487, 9.778, 18.829], [5.615, 7.999, 14.434], [10.043, 7.061, 16.743], [9.014, 1.122, 17.299], [9.276, 0.875, 20.376]]}, "run_times": ["melt and quench of 2 cells with the learned potential PET-MAD, 64 runs (176 atoms): 2,245 to 7,920 s each on 4 vCPUs (AMD EPYC, Intel Xeon).", "r²SCAN relaxation, 128 runs (176 atoms): 134 to 1,519 s each on 16 vCPUs (AMD EPYC, Intel Xeon).", "HSE06 single point, 4 runs (176 atoms): 613 to 1,022 s each on 16 vCPUs (AMD EPYC, Intel Xeon)."]}